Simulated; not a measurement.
{"formula": "Nb6WIr", "space_group": "Amm2", "property": "orbital make-up of the electronic states", "method": {"name": "r²SCAN, with Löwdin's projections of the states", "program": "our DFT code", "known_error": "In our tests on 61 crystals, our DFT code and VASP agreed within 0.05 eV on a centre and 1 point on a share nine times in ten, but another choice of orbitals often changes a share by 10 to 60% of itself, and typically moves a centre by 0.1 eV, or by 0.3 for an early metal's d and 0.7 for a metal's p."}, "notes": ["Our DFT code projects the states on free atoms' orbitals, made orthogonal by Löwdin's method, and our own script averages over energy, so counts and shares are approximate.", "A shell's centre is the mean energy of the middle 80% of its filled states, over all its element's atoms, and its marks are the means around their 10% and 90% points. Its count includes its share of the bonds, so a formally empty shell has one too.", "Energies are from the Fermi level, and states are counted down to −12 eV, or −17 for Nb 4d and W 5d. A shell may have gaps between its marks, so its centre is a mean and needn't be a level. Weight in a distant band can pull a mark far out, and the centre too.", "Densities of states are of both spins, and are converged to about 5%, except beside narrow peaks and in dips. Those at the Fermi level are averaged over about 0.1 eV, so beside a steep edge they take in its tail.", "The rest of the states lies in shells that aren't named, such as most elements' outer s, or in no orbital, as between the atoms. Most metals' empty p shells aren't projected on, so their neighbours' counts and shares take in part of that weight.", "These states are calculated without spin–orbit coupling, which would split Ir 5d and W 5d."], "structure": {"cell": {"a": 4.57, "b": 6.484, "c": 9.212}, "sites": [["Nb", "2a", 0, 0, 0], ["Nb", "2b", 0.5, 0, 0.2504], ["Nb", "4d", 0, 0.2497, 0.2501], ["Nb", "4e", 0.5, 0.2476, 0.4999], ["W", "2a", 0, 0, 0.4989], ["Ir", "2b", 0.5, 0, 0.7496]], "relaxed_in": "r²SCAN", "starting_structure": "a calculated one from the Alexandria database"}, "values": {"filled_shells": {"Nb 4d": {"electrons_per_atom": 4.2, "centre_eV": -2.05, "lower_mark_eV": -4.2, "upper_mark_eV": -0.5}, "W 5d": {"electrons_per_atom": 4.9, "centre_eV": -2.07, "lower_mark_eV": -4.0, "upper_mark_eV": -0.6}, "Ir 5d": {"electrons_per_atom": 7.8, "centre_eV": -3.57, "lower_mark_eV": -4.5, "upper_mark_eV": -1.6}}, "states_at_the_fermi_level_per_eV_per_atom": 0.52, "mean_states_per_eV_per_atom_in_ranges_from_the_fermi_level": {"−1.5 to 0 eV": 1.15, "−0.3 to 0 eV": 0.77, "0 to 0.3 eV": 0.43, "0 to 1.5 eV": 0.69}, "shares_at_the_fermi_level_percent": {"Nb 4d": 66, "W 5d": 9, "Ir 5d": 6, "the rest": 19}, "states_at_the_fermi_level_per_eV_per_atom_of_its_element": {"Nb 4d": 0.46, "W 5d": 0.38, "Ir 5d": 0.26}}, "ground_state": {"method": "r²SCAN", "program": "our DFT code", "energy_above_hull_meV_per_atom": 30, "magnetic_order": "none"}, "notes_on_the_results": {"notes": ["Within 1.5 eV of the Fermi level the density of states, per eV and atom and averaged over about 0.1 eV, is highest (1.43) at −0.65 eV. Within 1.5 eV of the Fermi level it is lowest (0.41) at +0.25 eV."]}, "run_times": {"this_property": ["Our DFT code, r²SCAN single point with density of states (8 atoms, 392 k-points, 2,535-point k-mesh for the density of states): 34 s on 16 vCPUs (AMD EPYC)."]}}